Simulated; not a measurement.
{"formula": "BaPbF4", "space_group": "P4/mmm", "property": "effective masses", "method": {"name": "r²SCAN without spin–orbit coupling or phonons, as the bare bands' conductivity masses, averaged over each edge's carriers at 300 K", "program": "The DFT code and BoltzTraP2 26.3.1"}, "notes": ["A carrier's mass is the harmonic mean over directions.", "The distance to the next band is the least at one k-point, among the states within 0.1 eV of the edge.", "Spin–orbit coupling on its heavy atoms can change the masses markedly.", "The remaining notes are on the crystal's structure and ground state.", "Without spin–orbit coupling, the gap in r²SCAN of a halide of Tl or Pb is typically about 10% too narrow.", "With spin–orbit coupling a gap in r²SCAN is usually too narrow, so it needn't be nearer the real one than the gap without."], "caution": "Some of these results are doubtful; see the notes after them.", "values": {"electron_mass_mₑ": 0.54, "electron_masses_by_direction_mₑ": {"in the ab plane": 0.53, "along c": 0.55}, "electron_density_of_states_mass_mₑ": 0.53, "effective_density_of_conduction_states_at_300_K_per_cm3": 9.8e+18, "conduction_bottom_at": "Z", "distance_to_the_next_conduction_band_eV": 3.08, "hole_mass_mₑ": 3.2, "hole_masses_by_direction_mₑ": {"in the ab plane": 3.9, "along c": 2.4}, "hole_density_of_states_mass_mₑ": 3.1, "effective_density_of_valence_states_at_300_K_per_cm3": 1.4e+20, "valence_top_at": "A", "distance_to_the_next_valence_band_eV": 1.39}, "structure": {"cell": {"a": 4.283, "c": 6.056}, "sites": [["Ba", "1a", 0, 0, 0], ["Pb", "1d", 0.5, 0.5, 0.5], ["F", "4i", 0, 0.5, 0.2601]], "relaxed_in": "r²SCAN", "starting_structure": "a calculated one, made by putting other elements into a structure from the Materials Project or the Crystallography Open Database and relaxing it with the learned potential PET-OMat"}, "ground_state": {"method": "r²SCAN", "program": "dft", "energy_above_hull_meV_per_atom": 7, "magnetic_order": "none"}, "notes_on_the_results": {"on_the_method": {"known_error": "We have no test on bands as narrow as its holes', whose masses depend strongly on the functional, and whose real carriers often hop as small polarons."}}, "run_times": {"this_property": ["r²SCAN single point with band energies, 5 runs (6 atoms, 96 k-points): from 5 s (bands at 51 k-points) to 14 s (bands at 320 k-points) on 4 vCPUs (Intel Xeon), summing to 49 s.", "BoltzTraP2, band interpolation and Boltzmann transport (6 atoms, 2 bands, 298 irreducible k-points): 5 s on 4 vCPUs (Intel Xeon).", "Together these used 3.6 vCPU-minutes."]}}